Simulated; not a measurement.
{"formula": "YBO2Se", "space_group": "Cmc2_1", "property": "point defect", "of": {"defect": "Se on B's site"}, "method": {"name": "HSE06 supercell at one k-point, with the atoms held where r²SCAN left them after a search in PBEsol, and corrected for its size", "program": "VASP 6.6.1, with our DFT code for the band gap and the permittivities, and pydefect 0.10.1 for the correction", "known_error": "This sort of defect wasn't checked systematically, but donors' levels deeper than 0.1 eV were 0.3 eV from measured ones on average, and anion vacancies' 0.5 eV; it binds localised holes less deeply than our study in r²SCAN, by up to 2 eV in the widest gaps."}, "notes": ["Charges from +3 to −3 were calculated, in a supercell of 50 atoms whose images lie 9.7 Å apart. There, at one mean-value k-point, away from Γ, VASP relaxed 27 defect structures with PBEsol, and then, with r²SCAN, the best at each charge that the defect held. A relaxation stops, often at its first step in the second functional, once it is predicted to gain under 4 meV more in the first or 8 meV in the second, and that gain is counted. One that runs out of steps may have up to 50 meV left. The size correction (after Kumagai and Oba) uses a static permittivity of 6.2 to 11.4 by axis.", "The remaining notes are on the crystal's structure and ground state.", "The gap in r²SCAN is typically 20 to 30% too narrow, by our tests."], "caution": "Some of these results are doubtful; see the notes after them.", "structure": {"cell": {"a": 5.635, "b": 16.49, "c": 4.18}, "sites": [["Y", "4a", 0, 0.1805, 0], ["B", "4a", 0, 0.0403, 0.4118], ["O", "4a", 0, 0.0315, 0.0808], ["O", "4a", 0, 0.116, 0.5155], ["Se", "4a", 0, 0.31, 0.5076]], "relaxed_in": "r²SCAN", "starting_structure": "a calculated one from the Open Quantum Materials Database"}, "values": {"host_band_gap_eV": 3.28, "stable_charges": null, "transition_levels": [{"charges": "+1/-1", "above_valence_band_eV": null, "below_conduction_band_eV": null}, {"charges": "-1/-3", "above_valence_band_eV": 2.41, "below_conduction_band_eV": 0.87}]}, "ground_state": {"method": "r²SCAN", "program": "our DFT code", "energy_above_hull_meV_per_atom": 0, "magnetic_order": "none"}, "notes_on_the_results": {"notes": ["VASP then ran HSE06 on five of the defect's structures and on the perfect cell, with the atoms held. Those are the states that were stable in r²SCAN or might become so, and the hybrid hasn't tested any other charge. The valence-band top is the perfect cell's highest level, moved by r²SCAN's step from its k-point to the true top, and the gap of 3.3 eV is HSE06's by our DFT code.", "As the Fermi level rises through the gap, the defect's charge seems to go from +1 to −1, then −3. (+1/−1) isn't settled: at a charge of 0, the study in r²SCAN, with self-interaction taken out, traps its hole, and the hybrid binds it less than that study does, and by under 0.6 eV if at all, on a structure from that study. Whatever that state's energy, the charges +1 and −1 cross 0.72 eV above the valence-band top and 2.56 eV below the conduction-band bottom, so the acceptor level is at least that deep. The charge of +1 may not be stable at all, since the state at a charge of 0 may lie lower. (−1/−3) lies 2.41 eV above the valence-band top and 0.87 eV below the conduction-band bottom. It takes more than one electron at once (negative U), and there the charge −2 lies 0.48 eV higher.", "Counting from the valence-band top, the study from r²SCAN's energies, in the same gap, has (+1/0) unsettled at 0.06 eV; (0/−1) at 1.28 eV; (−1/−3) at 2.33 eV. That study's energy at a charge of 0 isn't plain r²SCAN's, whose self-interaction tends to spread a carrier. The trapped hole's energy is taken from its orbital, as calculated in the same structure without that carrier.", "At a charge of +1, it has 3 O at 1.68 to 1.87 Å, where B had 3 O at 1.32 to 1.39 Å, and lies 1.5 Å off the site, and one O atom has moved 0.8 Å off its site. At a charge of −1, it has 2 O at 1.77 to 1.93 Å, where B had 3 O at 1.32 to 1.39 Å (of which 1 O is now 3.05 Å away), and lies 1.8 Å off the site, and 2 O atoms have moved 0.8 to 0.9 Å off their sites. At a charge of −3, it has 1 Se at 2.42 Å and 1 Y at 2.89 Å, where B had 3 O at 1.32 to 1.39 Å (of which 3 O are now 3.34 to 4.23 Å away), and lies 3.4 Å off the site, and one Se atom has moved 1.4 Å off its site.", "At a charge of +1, HSE06 leaves a force of 0.7 eV/Å, net of any in the perfect cell, on an atom, so that state might gain up to some tenths of an eV by relaxing. With self-interaction taken out, the study in r²SCAN traps a hole 1.28 eV from the valence-band top, at a charge of 0. Methods can differ by half an eV or more on such a carrier, even on one structure.", "At a charge of −3 at least one starting structure didn't settle, or rearranged the whole cell, and is left out.", "These further numbers aren't settled. A state at a charge of 0 isn't counted, since a carrier is bound less than in r²SCAN with its self-interaction taken out. If it is counted, then by HSE06's own states, at +1, 0, −1, −2 and −3, the metastable (0/−1) lies 0.54 eV above the valence-band top.", "At a charge of −3 it has moved so far that it is really an interstitial beside a vacancy. Only the nearest neighbours are listed, so longer bonds may be left out.", "HSE06 often makes so wide a gap too narrow, by a few tenths of an eV or, in the widest, by over 2 eV, so levels may lie further from one edge or both than is given, and one just inside the true gap may be missed."]}, "run_times": {"this_property": ["Our DFT code, r²SCAN single point (10 atoms, 48 k-points): 8 s on 4 vCPUs (AMD EPYC).", "Our DFT code, HSE06 single point with band energies (10 atoms, 48 k-points, bands at 2 k-points): 8.1 min on 16 vCPUs (AMD EPYC).", "Our DFT code, r²SCAN single point with band energies (10 atoms, 105 k-points, bands at 4 k-points): 11 s on 4 vCPUs (AMD EPYC).", "Our DFT code, r²SCAN DFPT Γ-point phonons, permittivity and Born charges with their ground state (10 atoms, 48 k-points, further k-points of its own for the field's response): 30 s on 16 vCPUs (AMD EPYC).", "pydefect, finite-size charge corrections, 51 runs: 2 to 6 s each on 4 vCPUs, summing to 2.2 min.", "Its runs, timed or not, include those on the perfect crystal, and the semilocal search for the defect's structures."]}}